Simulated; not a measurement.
{"series": "SiIN(CH3)2* → N(CH3)2* + SiI*, on the clean faces of conductors", "what_changes": "the face", "about": "These values are gathered from the members' own records, and the series may have further members that aren't given here. A pair of members is compared in the methods that have both. The methods disagree on it if two put it in opposite orders, each by more than any stated margin, and it's otherwise too close to tell if one is within that margin. Signs are counted likewise. A percentage is null where the mean size is within the margin. Agreement between methods doesn't show that they're right.", "quantities": [{"quantity": "the reaction's energy, in eV", "methods_and_checks": ["Plane-wave PAW DFT. rev-vdW-DF2 made the structures and vibrations, from starts that learned potentials proposed, and r²SCAN+rVV10, optB88-vdW and RPBE are single points on those structures. optB88-vdW is close kin to rev-vdW-DF2, so their agreement shows little, and RPBE has no dispersion, so it binds large fragments too weakly. A star marks what is adsorbed. Each fragment is alone in its cell on a clean face, where a film that grows is crowded and rough. Energies are electronic, with no zero-point energy unless they say so. Against 9 binding energies of H, O and small molecules on Ru, Rh and Ir, derived from measurements, the mean absolute error was 0.33 eV (29% of the mean size) in rev-vdW-DF2, 0.49 (43%) in r²SCAN+rVV10, 0.33 (29%) in optB88-vdW and 0.29 (25%) in RPBE. In rev-vdW-DF2, all of them were too strong. RPBE's error is mostly that of NH₃ and two alkanes, which it binds too weakly or not at all. In rev-vdW-DF2, 7 differences between them of over 0.2 eV (0.61 on average) were 25% off, and 100% had the right sign. So rev-vdW-DF2 missed our pass mark (0.2 eV and 25%, with differences under 50% off and 85% right in sign). Trends between faces are barely tested. No measured case had a halogen, a precursor or a large ligand, or was on Mo or a compound."], "members": [{"member": "C49-TiSi₂(021)", "rev-vdW-DF2": -0.43, "r²SCAN+rVV10": -0.46, "optB88-vdW": -0.36, "RPBE": -0.34}, {"member": "C54-TiSi₂(111)", "rev-vdW-DF2": 0.11, "r²SCAN+rVV10": 0.14, "optB88-vdW": 0.21, "RPBE": 0.25}, {"member": "C54-TiSi₂(131)", "note": "SiIN(CH3)2* is 0.84 eV higher in rev-vdW-DF2 in the lowest pose found with no bond past the usual limit.", "rev-vdW-DF2": 0.21, "r²SCAN+rVV10": 0.35, "optB88-vdW": 0.19, "RPBE": 0.06}, {"member": "HfSi(210)", "rev-vdW-DF2": 0.5, "r²SCAN+rVV10": 0.59, "optB88-vdW": 0.44, "RPBE": 0.23}, {"member": "Mo₃Si(110)", "rev-vdW-DF2": 0.28, "r²SCAN+rVV10": 0.29, "optB88-vdW": 0.33, "RPBE": 0.18}, {"member": "Mo₅Si₃(110)", "rev-vdW-DF2": -0.37, "r²SCAN+rVV10": -0.41, "optB88-vdW": -0.33, "RPBE": -0.24}, {"member": "NbSi₂(10-12)", "note": "SiI* has a pose 0.26 eV lower in rev-vdW-DF2 that counts as broken, though its Si–I distance is only 3.29 Å, so its energy depends on where a bond is taken to end.", "rev-vdW-DF2": -0.36, "r²SCAN+rVV10": -0.43, "optB88-vdW": -0.36, "RPBE": -0.43}, {"member": "TaSi₂(10-12)", "rev-vdW-DF2": -0.22, "r²SCAN+rVV10": -0.28, "optB88-vdW": -0.22, "RPBE": -0.28}, {"member": "TiSi(210)", "rev-vdW-DF2": 0.57, "r²SCAN+rVV10": 0.63, "optB88-vdW": 0.61, "RPBE": 0.55}, {"member": "Ti₅Si₃(0001)", "note": "SiIN(CH3)2* has no spin in r²SCAN+rVV10, which would make the slab a stronger magnet. Its energy includes rev-vdW-DF2's change with spin less the clean slab's, of -0.01 eV. SiIN(CH3)2* had the program's warning on its electronic state: unconfirmed state. N(CH3)2* has no spin in r²SCAN+rVV10, which would make the slab a stronger magnet. Its energy includes rev-vdW-DF2's change with spin less the clean slab's, of -0.04 eV. N(CH3)2* had the program's warning on its electronic state: unconfirmed state. SiI* has no spin in r²SCAN+rVV10, which would make the slab a stronger magnet. Its energy includes rev-vdW-DF2's change with spin less the clean slab's, of -0.01 eV. SiI* had the program's warning on its electronic state: unconfirmed state.", "rev-vdW-DF2": 0.11, "r²SCAN+rVV10": 0.11, "optB88-vdW": 0.22, "RPBE": 0.37}, {"member": "ZrSi₂(021)", "rev-vdW-DF2": -0.77, "r²SCAN+rVV10": -0.78, "optB88-vdW": -0.67, "RPBE": -0.66}, {"member": "hexagonal MoSi₂(10-11)", "rev-vdW-DF2": -0.06, "r²SCAN+rVV10": -0.14, "optB88-vdW": -0.04, "RPBE": -0.28}, {"member": "tetragonal MoSi₂(110)", "rev-vdW-DF2": 0.32, "r²SCAN+rVV10": 0.33, "optB88-vdW": 0.34, "RPBE": 0.14}, {"member": "tetragonal MoSi₂(112)", "note": "SiI* moves distant atoms of the slab by up to 0.43 Å, so its energy may include a change of the face itself.", "rev-vdW-DF2": 0.03, "r²SCAN+rVV10": 0.02, "optB88-vdW": 0.05, "RPBE": -0.3}, {"member": "tetragonal WSi₂(112)", "rev-vdW-DF2": -0.04, "r²SCAN+rVV10": -0.06, "optB88-vdW": -0.09, "RPBE": -0.38}]}, {"quantity": "the barrier, as the rise from the reactants to the highest of them, the top and the products, in eV"}]}